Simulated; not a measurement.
{"what": "The passage of one V atom through monolayer 1H-WSe₂ with one W vacancy.", "series": ["Metals through monolayer 1H-WSe₂ with one W vacancy (the metal changes)", "V through openings in monolayer 1H-WSe₂ (the opening changes)", "V through sheets with one metal vacancy (the sheet changes)"], "method": "Plane-wave PAW DFT in our DFT code, with a smooth cutoff about 450 eV, Gaussian smearing of 0.01 eV, a dipole correction and a search for lower electronic states at each minimum and top. Structures, and every value that names no other method, are from r²SCAN+rVV10 on Γ alone, at its own lattice constant. The values of HSE06+rVV10, rev-vdW-DF2, RPBE are single points at those structures, and not their own minima or saddles. HSE06's rVV10 has our DFT code's own fitted damping. RPBE has no dispersion. Each value under energies includes the change that r²SCAN+rVV10 gave on a Γ-centred 3×3 k-mesh. The periodic cell is neutral, with one guest, and the sheet free-standing, with no substrate, metal film or field. Energies are static, with no zero-point or thermal terms, and with collinear spin and no spin–orbit coupling.", "search": "The learned potential PET-MAD-S 1.6 proposed the structures: it dropped the atom on up to ten spots of each face (or of one, where they're alike) and put it at 16 random places in the sheet, all within 2.5 Å of the defect's middle. The minima and tops given here were then relaxed in r²SCAN+rVV10, with every atom free and the cell fixed, the tops by a climbing elastic band. The atom was also dropped into the widest channel, and straight over the potential's best landing, in r²SCAN+rVV10 itself. The path is the lowest over all those hops, which may be joined through copies by symmetry. Hops that looked far lower than the highest weren't climbed. No path was tried on which the atom stays behind in place of one of the sheet's, so a lower route may exist.", "lab_check": "The barriers are unchecked, as we found no measured one for a metal's passage through a known opening. Against related measurements, mostly on supported sheets or bulk crystals, r²SCAN+rVV10 missed two of our marks. Taking a top under the free atom's energy plus 0.3 eV as passable, it gave 4 of 5 reported outcomes (3 of them inferred with DFT's help), but not the only one that was blocked, Au at bilayer silica. For K on graphene it gave a binding 46% (0.46 eV) stronger, and a height just over 7% lower, than those on graphite, against marks of 25% and 7%. It met our marks on 6 bond lengths in graphene's holes (1.2% off on average; 4 are EXAFS fits of N-doped carbon powders) and on adatoms' sites and magnetism (5 of 6 right, but not Co's site).", "known_errors": "The search can miss a lower path or minimum. A second one, with other random starts and twice the effort, moved 5 of 58 random cases' barriers by over 0.1 eV: one down by 0.4 eV (53%), and four up by 8 to 14%. Another learned potential led DFT to a barrier over 0.1 eV lower in 2 of 27 (by 4 to 5%), and to such a deeper minimum in 1 of 28 (by 7% of its binding). Cells about twice as large moved 10 barriers by 0.05 eV on average (1.5% of their mean, but 45% of the smallest), and their binding energies by up to 7%, though the cases that depend most on the k-mesh weren't among them. In 4 cases VASP, on the same structures, differed by up to 0.02 eV in the barrier (at most 8%) and up to 0.13 eV in the binding energy (29% of that one).", "definitions": "A minimum counts if the guest has pulled none of the sheet's atoms from its place and lies within 3.3 Å of the defect's axis, or else only where no other was found. A landing is the lowest such one that an atom dropped from that side relaxed into, which can lie within the sheet, or at which the proposed paths stopped at over 2.2 Å from the middle on that side, if the way from there has the same top. A barrier is the path's top over that landing, so it leaves out the energy to get away again afterwards. The binding energy is the free atom's and the empty sheet's, less that of the deepest minimum that counts, which needn't lie on the path. A height is over the sheet's middle plane, as that lies about the atom. The solid metal is bcc V.", "empty_sheet": {"cell": "W26Se54", "unstrained_lattice_constant_A": 3.299, "faces_are_alike": false, "widest_straight_channel_radius_to_the_nuclei_A": 1.87, "cell_moment_muB": {"r²SCAN+rVV10": 0.0, "HSE06+rVV10": 0.0, "rev-vdW-DF2": 0.0, "RPBE": 0.0}, "highest_filled_and_lowest_empty_level_from_the_upper_vacuum_eV": {"r²SCAN+rVV10": [-5.15, -4.73], "HSE06+rVV10": [-5.41, -4.64]}, "about": "This is the lowest form that was found from starts near the plain cut. One whose atoms have hopped to other sites could be lower.", "largest_move_as_the_opening_relaxed_A": 0.28}, "free_atom_moment_muB": {"r²SCAN+rVV10": 5.0, "HSE06+rVV10": 5.0, "rev-vdW-DF2": 5.0, "RPBE": 5.0}, "outcome": "A trap lies on the path, out of which the atom has to climb about 6.0 eV in r²SCAN+rVV10, more than the barrier from above. On the way from below the atom meets a trap, out of which it has to climb about 6.0 eV in r²SCAN+rVV10, more than the barrier from that side. A negative barrier means that those single points put the top's structure under the landing's, so that they show no barrier at that structure. In r²SCAN+rVV10 the opening holds the atom 9.2 eV more tightly than the perfect sheet does, so getting away costs more than passing.", "energies": {"barrier_from_above_eV": {"r²SCAN+rVV10": 0.07, "HSE06+rVV10": 0.03, "rev-vdW-DF2": -0.04, "RPBE": 0.01}, "barrier_from_below_eV": {"r²SCAN+rVV10": 0.07, "HSE06+rVV10": 0.03, "rev-vdW-DF2": -0.04, "RPBE": 0.0}, "binding_energy_eV": {"r²SCAN+rVV10": 10.72, "HSE06+rVV10": 10.43, "rev-vdW-DF2": 11.0, "RPBE": 10.15}, "top_over_the_free_atom_eV": {"r²SCAN+rVV10": -4.75, "HSE06+rVV10": -4.75, "rev-vdW-DF2": -4.72, "RPBE": -4.02}, "top_over_the_deepest_minimum_eV": {"r²SCAN+rVV10": 5.96, "HSE06+rVV10": 5.68, "rev-vdW-DF2": 6.28, "RPBE": 6.13}, "deepest_minimum_over_the_solid_metal_eV": {"r²SCAN+rVV10": -5.8}, "top_over_the_solid_metal_eV": {"r²SCAN+rVV10": 0.16}, "deepest_minimum_over_an_adatom_on_the_perfect_sheet_eV": {"r²SCAN+rVV10": -9.17, "HSE06+rVV10": -9.22, "rev-vdW-DF2": -9.23, "RPBE": -9.0}, "top_over_an_adatom_on_the_perfect_sheet_eV": {"r²SCAN+rVV10": -3.21, "HSE06+rVV10": -3.54, "rev-vdW-DF2": -2.95, "RPBE": -2.87}}, "agreement": {"barrier_from_above": "The 4 functionals span 0.11 eV, and differ in sign.", "binding_energy": "The 4 functionals span 0.85 eV (8% of r²SCAN+rVV10's value), and agree on the sign.", "top_over_the_free_atom": "The 4 functionals span 0.73 eV (15% of r²SCAN+rVV10's value), and agree on the sign."}, "landing_from_above": {"height_A": 2.42, "nearest_neighbours_A": {"Se": [2.35, 2.36, 2.36]}, "guest_hirshfeld_moment_muB": 2.56, "guest_bader_charge_e": 1.16, "largest_move_of_a_sheet_atom_A": 0.53, "cell_moment_muB": {"r²SCAN+rVV10": 1.0, "HSE06+rVV10": 1.0, "rev-vdW-DF2": 1.0, "RPBE": 1.0}, "highest_filled_and_lowest_empty_level_from_the_upper_vacuum_eV": {"r²SCAN+rVV10": [-4.76, -4.45], "HSE06+rVV10": [-5.03, -4.32]}}, "landing_from_below": {"height_A": -2.41, "nearest_neighbours_A": {"Se": [2.35, 2.36, 2.36]}, "guest_hirshfeld_moment_muB": 2.56, "guest_bader_charge_e": 1.16, "largest_move_of_a_sheet_atom_A": 0.66, "cell_moment_muB": {"r²SCAN+rVV10": 1.0, "HSE06+rVV10": 1.0, "rev-vdW-DF2": 1.0, "RPBE": 1.0}, "highest_filled_and_lowest_empty_level_from_the_upper_vacuum_eV": {"r²SCAN+rVV10": [-4.98, -4.66], "HSE06+rVV10": [-5.25, -4.55]}}, "deepest_minimum": {"height_A": -0.0, "nearest_neighbours_A": {"Se": [2.47, 2.47, 2.49, 2.49, 2.49, 2.49], "W": [3.26, 3.26, 3.31, 3.31]}, "guest_hirshfeld_moment_muB": 0.38, "guest_bader_charge_e": 1.32, "largest_move_of_a_sheet_atom_A": 0.32, "cell_moment_muB": {"r²SCAN+rVV10": 1.0, "HSE06+rVV10": 1.0, "rev-vdW-DF2": 1.0, "RPBE": 1.0}, "highest_filled_and_lowest_empty_level_from_the_upper_vacuum_eV": {"r²SCAN+rVV10": [-5.33, -5.15], "HSE06+rVV10": [-5.53, -5.05]}}, "top_of_the_path": {"height_A": 1.92, "nearest_neighbours_A": {"Se": [2.34, 2.35, 2.35]}, "guest_hirshfeld_moment_muB": 2.45, "guest_bader_charge_e": 1.18, "largest_move_of_a_sheet_atom_A": 0.68, "cell_moment_muB": {"r²SCAN+rVV10": 1.0, "HSE06+rVV10": 1.0, "rev-vdW-DF2": 1.0, "RPBE": 1.0}, "highest_filled_and_lowest_empty_level_from_the_upper_vacuum_eV": {"r²SCAN+rVV10": [-4.82, -4.53], "HSE06+rVV10": [-5.11, -4.44]}, "energy_of_bending_the_sheet_alone_eV": 0.97}, "path": {"about": "From above to below, in r²SCAN+rVV10, without the finer mesh. Energies count from the landing from above, and the images' include the smearing's entropy.", "steps": [{"minimum_eV": 0.0, "height_A": 2.42, "nearest_neighbours_A": {"Se": [2.35, 2.36, 2.36]}}, {"hop": "climbed", "top_eV": 0.06, "images_height_A": [2.42, 1.92, 1.25, 0.69, 0.25, 0.05, -0.0], "images_eV": [0.0, 0.06, -1.13, -3.27, -5.15, -5.82, -5.91], "images_cell_moment_muB": [1.0, 1.0, 1.0, 1.0, 1.0, 1.0, 1.0]}, {"minimum_eV": -5.91, "height_A": -0.0, "nearest_neighbours_A": {"Se": [2.47, 2.47, 2.49, 2.49, 2.49, 2.49], "W": [3.26, 3.26, 3.31, 3.31]}}, {"hop": "climbed", "top_eV": 0.06, "images_height_A": [-0.0, -0.07, -0.22, -0.68, -1.28, -1.92, -2.41], "images_eV": [-5.91, -5.76, -5.22, -3.3, -1.06, 0.06, 0.0], "images_cell_moment_muB": [1.0, 1.0, 1.0, 1.0, 1.0, 1.0, 1.0]}, {"minimum_eV": 0.0, "height_A": -2.41, "nearest_neighbours_A": {"Se": [2.35, 2.36, 2.36]}}], "crosses_this_far_from_the_axis_A": 0.0}, "structures": {"about": "Cartesian positions in Å, from r²SCAN+rVV10, of the guest and of 24 of the sheet's atoms about its way.", "cell": [[14.846, 8.572, 0.0], [-14.846, 8.572, 0.0], [0.0, 0.0, 17.0]], "empty": ["W 3.34 -0.06 0.00", "Se -3.28 1.87 1.69", "Se -3.23 1.89 -1.60", "Se 1.62 -0.92 1.52", "Se 1.77 -1.02 -1.77", "W -1.61 2.90 0.11", "Se 0.00 2.09 1.87", "Se 0.00 1.78 -1.42", "Se -1.64 4.77 -1.61", "W 1.61 2.90 0.11", "Se 3.28 1.87 1.69", "Se 3.23 1.90 -1.60", "Se 1.64 4.77 -1.61", "W -1.73 -2.85 -0.11", "Se 0.00 -3.72 1.54", "Se 0.00 -3.79 -1.74", "W 1.73 -2.85 -0.12", "Se 3.31 -3.81 1.62", "Se -3.31 -3.81 1.62", "Se -4.99 -0.98 1.66", "Se -4.99 -0.96 -1.69", "W -3.34 -0.06 0.00", "Se -1.63 -0.92 1.52", "Se -1.76 -1.02 -1.76"], "landing_from_above": ["V 0.00 -0.03 2.57", "W 3.42 0.00 0.06", "Se -3.34 1.93 1.70", "Se -3.27 1.88 -1.62", "Se 1.97 -1.11 1.87", "Se 1.64 -0.92 -1.42", "W -1.68 2.91 0.05", "Se 0.00 2.21 1.87", "Se 0.00 1.81 -1.43", "Se -1.64 4.75 -1.67", "W 1.68 2.91 0.05", "Se 3.34 1.93 1.70", "Se 3.27 1.89 -1.63", "Se 1.64 4.75 -1.67", "W -1.76 -2.89 0.02", "Se 0.00 -3.78 1.64", "Se 0.00 -3.72 -1.63", "W 1.76 -2.89 0.02", "Se 3.38 -3.89 1.67", "Se -3.38 -3.89 1.67", "Se -5.08 -0.98 1.68", "Se -4.97 -0.96 -1.67", "W -3.42 0.00 0.06", "Se -1.97 -1.12 1.87", "Se -1.64 -0.92 -1.41"], "landing_from_below": ["V -0.03 0.01 -2.56", "W 3.37 0.00 -0.05", "Se -3.22 1.86 1.63", "Se -3.27 1.89 -1.64", "Se 1.57 -0.91 1.43", "Se 1.92 -1.11 -1.87", "W -1.62 2.97 -0.02", "Se 0.03 1.89 1.43", "Se 0.02 2.26 -1.86", "Se -1.68 4.87 -1.67", "W 1.71 2.96 -0.05", "Se 3.27 1.89 1.63", "Se 3.33 1.93 -1.69", "Se 1.69 4.88 -1.68", "W -1.71 -2.96 -0.06", "Se 0.00 -3.77 1.62", "Se 0.00 -3.85 -1.70", "W 1.68 -2.91 -0.06", "Se 3.29 -3.80 1.67", "Se -3.32 -3.83 1.67", "Se -4.98 -0.98 1.68", "Se -5.06 -0.98 -1.67", "W -3.38 -0.08 -0.03", "Se -1.61 -0.95 1.40", "Se -1.96 -1.16 -1.88"], "deepest_minimum": ["V 0.00 0.04 0.00", "W 3.31 0.01 0.00", "Se -3.30 1.91 1.67", "Se -3.30 1.91 -1.67", "Se 1.62 -0.94 1.63", "Se 1.62 -0.94 -1.63", "W -1.65 2.85 0.00", "Se 0.00 1.87 1.65", "Se 0.00 1.87 -1.65", "Se -1.65 4.76 -1.66", "W 1.65 2.85 0.00", "Se 3.30 1.91 1.67", "Se 3.30 1.91 -1.67", "Se 1.65 4.76 -1.66", "W -1.69 -2.87 0.00", "Se 0.00 -3.80 1.65", "Se 0.00 -3.80 -1.66", "W 1.69 -2.87 0.00", "Se 3.31 -3.81 1.68", "Se -3.31 -3.81 1.68", "Se -4.95 -0.95 1.67", "Se -4.95 -0.95 -1.67", "W -3.31 0.01 0.00", "Se -1.62 -0.94 1.63", "Se -1.62 -0.94 -1.63"], "top_of_the_path": ["V -0.03 -0.03 2.10", "W 3.43 -0.01 0.04", "Se -3.34 1.94 1.73", "Se -3.25 1.87 -1.59", "Se 2.02 -1.14 1.86", "Se 1.69 -0.95 -1.48", "W -1.68 2.92 0.08", "Se 0.01 2.30 1.92", "Se 0.01 1.83 -1.41", "Se -1.64 4.74 -1.65", "W 1.68 2.93 0.06", "Se 3.34 1.92 1.69", "Se 3.26 1.89 -1.62", "Se 1.64 4.76 -1.67", "W -1.78 -2.90 0.06", "Se 0.01 -3.79 1.65", "Se -0.01 -3.71 -1.62", "W 1.77 -2.89 0.01", "Se 3.39 -3.90 1.65", "Se -3.41 -3.92 1.69", "Se -5.11 -0.99 1.70", "Se -4.96 -0.96 -1.65", "W -3.42 -0.01 0.11", "Se -2.08 -1.18 1.96", "Se -1.61 -0.91 -1.32"]}, "run_times": ["relaxation with r²SCAN+rVV10 in our DFT code (3 atoms): 8 s on 8 vCPUs (AMD EPYC).", "starting structures, relaxed by the learned potential PET-MAD-S 1.6 (80 atoms): 45 s on 4 vCPUs (AMD EPYC).", "r²SCAN+rVV10 relaxations in our DFT code, with searches for lower electronic states, 28 runs (80 to 81 atoms): 159 to 2,258 s each on 16 vCPUs (AMD EPYC, Intel Xeon).", "a search for resting places and paths, by the learned potential PET-MAD-S 1.6 (81 atoms): 222 s on 8 vCPUs (AMD EPYC).", "r²SCAN+rVV10 climbing elastic band in our DFT code, with a search for lower electronic states at its top, 2 runs (81 atoms): 3,022 to 8,254 s each on 16 vCPUs (Intel Xeon).", "single points in our DFT code, with searches for lower electronic states, by r²SCAN+rVV10, rev-vdW-DF2, RPBE, 6 runs (1 to 81 atoms): 73 to 1,742 s each on 16 vCPUs (AMD EPYC, Intel Xeon).", "HSE06+rVV10 single point in our DFT code, started from r²SCAN+rVV10's, with searches for lower electronic states, 4 runs (81 atoms): 1,051 to 3,129 s each on 16 vCPUs (AMD EPYC, Intel Xeon).", "single points in our DFT code, with searches for lower electronic states, by r²SCAN+rVV10 (80 atoms): 314 s on 16 vCPUs (Intel Xeon).", "HSE06+rVV10 single point in our DFT code, started from r²SCAN+rVV10's, with searches for lower electronic states, 2 runs (1 to 80 atoms): 24 to 51 s each on one H200.", "r²SCAN+rVV10 relaxation of the solid metal in our DFT code (1 atoms): 11 s on 8 vCPUs (AMD EPYC)."]}